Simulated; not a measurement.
{"material": "amorphous Si₆₁B₂₈Al₁₁ oxide", "nominal_atomic_percent": {"Al": 3.92, "B": 9.98, "O": 64.35, "Si": 21.75}, "how_its_cells_were_made": "The learned potential PET-MAD-S 1.6 cooled 6 melts of about 101 atoms (starting temperature 4300 to 4500 K) at 120 K/ps, with its pressure corrected to DFT's, to 45% of their starting temperature, and then to 300 K in a few ps. VASP, in r²SCAN+rVV10 without spin, then relaxed each glass's atoms and volume at 0 K. Springs kept the hot anions from pairing. So fast a quench leaves more disorder than a real glass has, and the composition may really crystallise or unmix.", "cell": "Number 1 of 6. One cell's values scatter about the glass's.", "atoms_in_the_cell": {"Al": 4, "B": 10, "O": 65, "Si": 22}, "structure": {"method": "A learned potential's quench, last relaxed in r²SCAN+rVV10 by our DFT code.", "cubic_cell_side_angstrom": 11.437, "positions_angstrom": {"Al": [[1.99, 0.52, 2.74], [9.47, 6.41, 6.61], [7.72, 3.77, 0.68], [2.69, 0.91, 5.97]], "B": [[7.76, 0.5, 10.27], [2.23, 9.71, 7.5], [8.13, 6.6, 0.46], [9.58, 3.89, 5.17], [9.21, 2.36, 10.75], [9.92, 7.42, 9.09], [4.61, 9.9, 7.31], [6.17, 8.85, 8.85], [1.15, 10.58, 5.37], [0.85, 8.34, 4.27]], "O": [[1.55, 2.15, 6.14], [6.3, 3.79, 11.17], [9.32, 8.54, 9.48], [0.46, 3.87, 7.78], [4.42, 5.12, 10.06], [0.51, 0.23, 1.34], [11.07, 7.05, 6.61], [1.87, 4.63, 9.88], [8.85, 3.47, 4.09], [1.17, 6.97, 4.2], [3.15, 3.89, 7.68], [10.3, 6.08, 2.87], [5.84, 9.71, 7.84], [2.91, 10.86, 1.81], [6.61, 7.61, 8.5], [10.2, 1.47, 11.19], [1.93, 10.83, 6.71], [5.25, 2.87, 8.82], [1.67, 11.43, 10.45], [8.15, 1.79, 10.09], [11.25, 10.95, 5.55], [4.46, 10.32, 6.02], [2.44, 2.17, 2.48], [1.02, 6.81, 1.5], [6.07, 9.19, 10.15], [8.0, 5.5, 1.41], [8.83, 7.56, 1.13], [1.44, 9.23, 5.04], [5.25, 9.93, 1.02], [4.24, 11.13, 10.31], [6.66, 0.23, 11.02], [3.3, 1.9, 0.01], [10.79, 10.29, 10.76], [4.15, 1.62, 6.61], [1.95, 0.11, 4.47], [11.36, 8.58, 3.23], [11.24, 7.17, 9.16], [1.39, 9.11, 0.3], [10.44, 10.46, 8.07], [10.76, 3.25, 5.42], [1.85, 6.16, 7.77], [6.76, 4.99, 8.82], [6.57, 11.22, 4.75], [4.58, 9.89, 3.52], [7.84, 2.58, 1.91], [8.43, 7.67, 6.15], [3.49, 9.6, 8.03], [2.98, 1.54, 8.87], [10.72, 1.5, 7.34], [9.03, 6.43, 8.5], [0.87, 2.78, 0.55], [2.79, 6.83, 11.11], [8.81, 0.03, 6.21], [9.13, 4.91, 5.92], [3.31, 8.27, 1.82], [10.44, 2.18, 2.35], [8.55, 9.62, 4.3], [7.65, 6.56, 10.69], [8.43, 10.9, 9.7], [6.25, 8.6, 5.02], [1.31, 8.78, 7.76], [7.93, 7.11, 3.64], [2.97, 4.37, 0.8], [9.17, 3.64, 11.14], [8.73, 0.79, 3.67]], "Si": [[3.07, 0.79, 10.29], [0.7, 7.28, 7.76], [0.78, 10.57, 0.02], [4.01, 9.73, 2.04], [5.5, 10.01, 4.81], [0.17, 2.7, 6.68], [11.17, 1.75, 1.0], [3.02, 5.23, 10.85], [1.82, 4.61, 8.26], [2.44, 2.84, 1.01], [8.2, 11.15, 4.73], [7.45, 6.39, 9.1], [2.15, 7.77, 0.81], [7.82, 8.26, 4.82], [9.8, 10.11, 9.51], [5.55, 10.49, 10.98], [0.22, 6.99, 2.87], [3.93, 2.49, 7.94], [10.33, 0.02, 6.79], [8.94, 2.25, 3.02], [5.69, 4.13, 9.75], [8.82, 6.57, 2.47]]}}, "density": {"method": "The volume that VASP's r²SCAN+rVV10 gave after the learned potential's quench.", "known_error": "It was 4% from the measured density (root mean square) in 45 oxide glasses and dense films.", "caution": "Some of these results are doubtful; see the notes after them.", "g_per_cm3": 2.08, "notes_on_the_results": {"caution": ["In this cell, 8.6% of the volume lies over 2.2 Å from any atom, where another cell of this glass has 2%. Such holes can put the density, the conductivity and the dielectric constants far under a dense film's."]}}, "thermal_conductivity": {"method": "Calculated by the harmonic theory of Allen and Feldman, in r²SCAN+rVV10 without spin, by our plane-wave PAW DFT code. That relaxed the cell's atoms again at its volume, to 0.003 eV/Å, and found its force constants by perturbation theory, at 500 eV and Γ. They were interpolated to 4×4×4 wavevectors, with the long-ranged forces of the Born charges. A mode's diffusivity sums its couplings to the others by the heat flux, and we gave that sum's delta function a Gaussian's standard deviation of 1.6 meV, which is four spacings of the lower half of the modes. The modes have Bose–Einstein statistics, and the structure is frozen at every temperature. Anharmonicity, the long free paths of sound waves, any electrons' heat and a film's interfaces are left out.", "known_error": "It usually reads low, and it failed its check on films. For about 55 bulk oxide glasses at room temperature, it gave a median 0.8 of the measured value, and 0.65 to 1.1 for eight in ten. About a quarter of those were measured as diffusivities, which we multiplied by our own heat capacities. For 19 oxide and nitride films the median was 0.8 too, but that range was 0.5 to 1.6, and it predicted the changes between one laboratory's films no better than assuming none. In–Zn and In–Ga–Zn oxides read 0.45 to 0.75, and no oxide of Hf or Zr could be checked. Other temperatures are nearly unchecked, and the cold values can be much lower still, as Si₃N₄'s was at 100 K.", "at_300_k_w_per_m_k": 0.763, "along_x_y_and_z_at_300_k_w_per_m_k": [0.761, 0.773, 0.755], "by_temperature_w_per_m_k": {"100 K": 0.381, "150 K": 0.524, "200 K": 0.627, "250 K": 0.704, "300 K": 0.763, "400 K": 0.845, "500 K": 0.898, "600 K": 0.933}}, "dielectric_response": {"method": "Perturbation theory in r²SCAN+rVV10 by our DFT code, on a shifted 2×2×2 mesh, with the ions' part from the harmonic modes at Γ. One soft mode can dominate that part in a cell.", "known_error": "These weren't themselves checked against measurements. In 356 oxide cells both constants were a median 2% above those of a method in VASP, whose static constant erred by about 25% against measured oxides. That one was 1.6 to 1.8 times too high for five of nine films with much La or Zr, and only 0.4 to 0.6 of the four highest measured constants, those of Nb₂O₅, SrTa₂O₆, LaLuO₃ and a bismuth borate.", "electronic_dielectric_constant": 2.11, "static_dielectric_constant": 3.76, "mean_born_charges_e": {"Al": 2.63, "B": 2.16, "O": -1.57, "Si": 3.17}}, "run_times": ["r²SCAN+rVV10 relaxation, perturbation theory with a field and Allen–Feldman sums in our DFT code (101 atoms): 1,180 s on 16 vCPUs (AMD EPYC)."]}